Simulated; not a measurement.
{"formula": "C9H11NO4S", "space_group": "P2_1", "property": "relaxed structure and formation energy", "method": {"name": "r²SCAN+rVV10", "program": "dft", "known_error": "On molecular and organic crystals with hydrogen in our tests, none with a Hubbard U, it put 14 formation energies 0.1 eV per atom below their measured enthalpies, and made volumes 5% too small, on average. Its competing phases and elements may have used any of our builds. Put on one zero, their energies agreed within 0.13 meV per atom in nine of ten, but about one magnetic run in fifty ended in another state."}, "notes": ["The hull is built from a list of measured and predicted phases of these elements, in the same method. Most of those were relaxed by a learned potential and then loosely by DFT, which in a few left the potential's cell as it was.", "The formation energy leaves out zero-point energy, which matters with so much hydrogen, and in our tests those of compounds rich in N–H bonds lay 0.06 to 0.19 eV per atom below their measured enthalpies.", "The cohesive energy is relative to free atoms, and not to free molecules.", "An organic compound can lie far above the hull and still keep, since its bonds change only over high barriers.", "The groups are judged by their atoms' distances, and leave out bonds to metals.", "A label such as C1 counts that element's sites, in the structure's order.", "The formation energy is relative to graphite, H₂ molecules, O₂ molecules, N₂ molecules and orthorhombic S₈.", "Our list of phases has no other structure of this formula, so none was compared.", "In a crystal of molecules, the gap in r²SCAN+rVV10 was typically 35 to 45% narrower than by G₀W₀ in our tests."], "values": {"formation_energy_eV_per_atom": -0.326, "energy_above_hull_meV_per_atom": 233, "cohesive_energy_eV_per_atom": 4.72, "band_gap_eV": 4.33, "gap_is_direct": false, "least_direct_gap_eV": 4.43, "density_g_per_cm3": 1.56, "volume_Å3_per_atom": 9.38, "magnetic_order": "none", "covalent_groups_of_non_metals_per_formula_unit": {"C9H11NO4S": 1}, "dimensions_of_bonding": 0, "is_polar": true, "nearest_neighbours_Å": {"H–N": 1.02, "C–H": 1.08, "C–O": 1.21, "C–C": 1.39, "O–S": 1.44}, "neighbours": {"C1": "3 H (1 at 1.08 and 2 at 1.09 Å) and 1 O at 1.44 Å", "C2, C3, C4, C6 and C8": "1 H at 1.08 Å and 2 C at 1.39 Å (C–C–C 119 to 120°)", "C5": "2 O at 1.21 and 1.34 Å (123° apart) and 1 C at 1.51 Å", "C7": "2 C at 1.39 Å (121° apart) and 1 S at 1.77 Å", "C9": "2 H at 1.09 and 1.10 Å (106° apart), 1 N at 1.45 Å and 1 C at 1.51 Å (N–C–C 111°)", "H1, H2, H3, H4, H5, H6, H7, H8, H9 and H10": "1 C at 1.08 to 1.10 Å", "H11": "1 N at 1.02 Å, facing 1 O at 2.03 Å (N–H···O 149°)", "O1": "2 C at 1.34 and 1.44 Å (115° apart)", "O2": "1 C at 1.21 Å", "O3 and O4": "1 S at 1.44 Å", "N": "1 H at 1.02 Å, 1 C at 1.45 Å and 1 S at 1.63 Å (C–N–S 118°)", "S": "2 O at 1.44 Å (121° apart), 1 N at 1.63 Å and 1 C at 1.77 Å"}, "lowest_mixture_of_other_formulas": [{"formula": "H2O", "space_group": "R-3", "share_of_atoms": 0.385, "formation_energy_eV_per_atom": -1.067, "structure_is_from": "the Materials Project"}, {"formula": "C", "share_of_atoms": 0.34}, {"formula": "(NH4)2CO3·H2O", "space_group": "Pnma", "share_of_atoms": 0.109, "formation_energy_eV_per_atom": -0.855, "structure_is_from": "OQMD"}, {"formula": "(NH4)2S5", "space_group": "P2_1/c", "share_of_atoms": 0.096, "formation_energy_eV_per_atom": -0.3, "structure_is_from": "the Materials Project"}, {"formula": "(NH4)2S", "space_group": "Fm-3m", "share_of_atoms": 0.07, "formation_energy_eV_per_atom": -0.377, "structure_is_from": "OQMD"}], "energy_above_that_mixture_meV_per_atom": 233}, "structure": {"cell": {"a": 9.62, "b": 4.896, "c": 10.539, "beta": 100.78}, "sites": [["C", "2a", 0.0386, 0, 0.1344], ["C", "2a", 0.1302, 0.107, 0.5876], ["C", "2a", 0.1743, 0.1084, 0.4691], ["C", "2a", 0.1934, 0.9318, 0.685], ["C", "2a", 0.2643, 0.1304, 0.1015], ["C", "2a", 0.2809, 0.9328, 0.447], ["C", "2a", 0.3004, 0.7574, 0.6619], ["C", "2a", 0.345, 0.7558, 0.5437], ["C", "2a", 0.3831, 0.3323, 0.1412], ["H", "2a", -0.0137, 1.0092, 0.0335], ["H", "2a", 0.0341, 0.5636, 0.8044], ["H", "2a", 0.0476, 0.2456, 0.6044], ["H", "2a", 0.0772, 0.7933, 0.1587], ["H", "2a", 0.126, 0.2486, 0.3941], ["H", "2a", 0.1639, 0.9358, 0.7793], ["H", "2a", 0.3163, 0.9328, 0.3553], ["H", "2a", 0.3525, 0.5236, 0.0907], ["H", "2a", 0.3937, 0.3767, 0.2444], ["H", "2a", 0.4279, 0.6173, 0.5277], ["H", "2a", 0.4321, 0.8676, 0.9412], ["O", "2a", 0.1553, 0.1899, 0.1588], ["O", "2a", 0.2642, 0.9396, 0.0284], ["O", "2a", 0.2766, 0.4398, 0.854], ["O", "2a", 0.4754, 0.3597, 0.7358], ["N", "2a", 0.4865, 0.7355, 0.893], ["S", "2a", 0.3837, 0.5434, 0.7884]], "relaxed_in": "r²SCAN+rVV10", "before_relaxation": {"source": "a measured one from the Crystallography Open Database", "space_group": "P2_1", "cell": {"a": 9.727, "b": 5.078, "c": 10.929, "beta": 100.09}, "sites": [["C", "2a", 0.0435, 0, 0.1303], ["C", "2a", 0.1386, 0.0767, 0.5887], ["C", "2a", 0.1801, 0.064, 0.4751], ["C", "2a", 0.201, 0.9173, 0.6852], ["C", "2a", 0.2709, 0.1247, 0.1022], ["C", "2a", 0.2819, 0.8907, 0.4559], ["C", "2a", 0.3038, 0.7427, 0.6656], ["C", "2a", 0.3454, 0.7288, 0.5514], ["C", "2a", 0.3858, 0.3202, 0.1419], ["H", "2a", 0.0132, 0.9903, 0.0419], ["H", "2a", 0.0315, 0.5638, 0.8313], ["H", "2a", 0.0683, 0.1928, 0.6008], ["H", "2a", 0.0709, 0.8279, 0.1619], ["H", "2a", 0.1388, 0.1737, 0.4109], ["H", "2a", 0.1741, 0.9277, 0.7626], ["H", "2a", 0.3087, 0.8816, 0.3784], ["H", "2a", 0.361, 0.4871, 0.1008], ["H", "2a", 0.3966, 0.3484, 0.2309], ["H", "2a", 0.4153, 0.6121, 0.5386], ["H", "2a", 0.4577, 0.7728, 0.9574], ["O", "2a", 0.1627, 0.18, 0.1581], ["O", "2a", 0.2713, 0.9446, 0.0314], ["O", "2a", 0.2764, 0.4458, 0.852], ["O", "2a", 0.4747, 0.3635, 0.7417], ["N", "2a", 0.4826, 0.7287, 0.8885], ["S", "2a", 0.3839, 0.542, 0.7899]]}}, "measured": ["Measured at an unlisted temperature: a = 9.727 Å, b = 5.078 Å, c = 10.929 Å and β = 100.09° (Arshad et al., Acta Crystallographica E, 2009; COD 2221928). The relaxed volume is 8.2% smaller. In the measured cell, the relaxed fractional coordinates put every atom but H within 0.18 Å of its measured place, and every H within 0.51 Å. A measured place of H is often rough, above all where it was found with X-rays, which hardly see H and put it too near the atom that it is bonded to."], "notes_on_the_results": {"notes": ["DFT reaches this structure both by itself and after a learned potential has taken the relaxation's first steps. No distortion of lower symmetry was looked for, except any that an order of spins or orbitals brings, so the crystal may be unstable against one.", "Its volume ends 8% smaller than in the measured structure from which it began. The calculation leaves out thermal and zero-point expansion.", "The strongest bonds, judged by their lengths, form separate C₉H₁₁O₄NS groups, and the shortest contact between those is H–O at 2.03 Å. Between atoms other than H it is O–N at 2.96 Å.", "No moments survive from a start with parallel spins.", "The band gap is indirect, from a point near k = (0.5, 0.47, −0.42) to the zone-boundary point k = (0.5, 0, 0). The least direct gap lies at a point near k = (0.43, 0, −0.3). Here k is in the reciprocal axes of the conventional cell."]}, "run_times": {"relaxation_and_ground_state": ["The learned potential PET-MAD, first guess at the structure, which DFT may not use (52 atoms): 47 s on 4 vCPUs (AMD EPYC).", "r²SCAN+rVV10 single point, 2 runs (52 atoms, 24 k-points, spin-polarised): 19 to 20 s each on 16 vCPUs (AMD EPYC).", "r²SCAN+rVV10 relaxation, 4 runs (52 atoms): from 13 s (24 k-points, 2 steps) to 52 s (24 k-points, 17 steps) on 16 vCPUs (AMD EPYC), summing to 1.9 min.", "r²SCAN+rVV10 single point with band energies, 3 runs (52 atoms, 24 k-points): from 18 s (bands at 19 k-points) to 32 s (bands at 58 k-points) on 16 vCPUs (AMD EPYC), summing to 81 s.", "Together these used 65 vCPU-minutes."]}}